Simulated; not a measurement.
{"formula": "FePt", "space_group": "Pmma", "property": "Bader charges", "method": {"name": "r²SCAN, with Bader's analysis of the density", "program": "our DFT code", "known_error": "In our tests on over 100 crystals, our DFT code's and VASP's mean charges of an element differed by 0.01 e in the median, and by about 0.3 e at most, in perchlorates, where our DFT code's match a calculation with all the electrons."}, "notes": ["A Bader charge is not an oxidation state: in a salt it's usually smaller, and in an alloy it also counts how the atoms share the space.", "Our own script averages the atoms' charges, and gives any maximum of the density on a bond between two like atoms of a non-metal or metalloid to those atoms.", "Electrons between the atoms, as in an electride, count as an atom's unless the density has a maximum there.", "The values leave out spin–orbit coupling.", "The remaining notes are on the crystal's structure and ground state.", "r²SCAN puts the magnetic metals Cr, Fe and Co too low in energy beside many of their compounds, so one that has been made can seem unstable, most of all where that element is among its competing phases.", "r²SCAN can give a metal moments that are too large, or that the real one lacks, and can choose the wrong order."], "caution": "The crystal's structure or ground state is in some doubt; see the notes after the results.", "values": {"mean_charges_e": {"Fe": 0.82, "Pt": -0.82}, "mean_basin_volumes_Å3": {"Fe": 10.0, "Pt": 18.0}}, "structure": {"cell": {"a": 4.455, "b": 2.716, "c": 4.627}, "sites": [["Fe", "2e", 0.25, 0, 0.1864], ["Pt", "2f", 0.25, 0.5, 0.6902]], "relaxed_in": "r²SCAN", "starting_structure": "a calculated one from the Alexandria database"}, "ground_state": {"method": "r²SCAN", "program": "our DFT code", "energy_above_hull_meV_per_atom": 41, "magnetic_order": "ferromagnetic", "kind_of_order_is_decided_in_this_method": false}, "notes_on_the_results": {"notes": ["The remaining notes are on the crystal's structure and ground state.", "The crystal's relaxation began in space group Cmcm with 4 atoms in the primitive cell, and didn't keep that symmetry.", "The crystal lies 41 meV per atom above another structure of this formula, a measured one (COD 1540807) in space group P4/mmm.", "The magnetic order is undecided, since an order that lay near or below parallel spins in rougher runs has no final run on this structure."]}, "run_times": {"this_property": ["Our DFT code, r²SCAN single point with Bader charges (8 atoms, 768 k-points, spin-polarised): 72 s on 16 vCPUs (AMD EPYC)."]}}